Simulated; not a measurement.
{"material": "amorphous Si₉₄Zr₆ oxide", "nominal_atomic_percent": {"O": 66.67, "Si": 31.33, "Zr": 2.0}, "how_its_cells_were_made": "The learned potential PET-MAD-S 1.6 cooled 6 melts of about 99 atoms (starting temperature 4200 to 4500 K) at 92 to 99 K/ps, with its pressure corrected to DFT's, to 45% of their starting temperature, and then to 300 K in a few ps. VASP, in r²SCAN+rVV10 without spin, then relaxed each glass's atoms and volume at 0 K. Springs kept the hot anions from pairing. So fast a quench leaves more disorder than a real glass has, and the composition may really crystallise or unmix.", "cell": "Number 5 of 6. One cell's values scatter about the glass's.", "atoms_in_the_cell": {"O": 66, "Si": 31, "Zr": 2}, "structure": {"method": "A learned potential's quench, last relaxed in r²SCAN+rVV10 by our DFT code.", "cubic_cell_side_angstrom": 11.583, "positions_angstrom": {"O": [[4.6, 5.37, 0.12], [3.41, 2.14, 5.29], [8.49, 9.37, 7.16], [8.05, 4.4, 11.33], [7.32, 5.31, 4.06], [2.68, 4.54, 5.74], [8.41, 0.06, 1.23], [5.65, 7.61, 0.94], [6.29, 10.79, 8.16], [7.98, 1.71, 8.55], [0.84, 3.66, 0.96], [7.71, 7.9, 4.54], [8.01, 9.15, 9.44], [3.16, 10.01, 10.48], [7.66, 0.97, 3.51], [2.52, 7.03, 4.94], [4.11, 7.55, 10.32], [0.78, 3.8, 8.14], [5.12, 2.28, 7.41], [1.6, 8.17, 9.5], [4.95, 6.22, 4.52], [8.88, 9.84, 3.16], [8.48, 3.62, 6.84], [0.36, 10.94, 10.84], [1.77, 3.29, 3.5], [11.25, 8.01, 11.24], [0.27, 5.37, 2.85], [3.65, 8.97, 8.13], [5.87, 0.9, 1.47], [10.43, 5.28, 7.25], [4.01, 8.15, 2.98], [5.53, 3.69, 5.13], [0.49, 1.13, 1.21], [8.16, 6.17, 6.4], [10.6, 8.36, 8.71], [0.03, 2.14, 10.39], [4.53, 8.57, 5.59], [10.85, 10.52, 1.7], [8.98, 9.13, 0.6], [7.19, 10.47, 5.04], [9.99, 2.71, 0.63], [0.07, 6.06, 9.45], [3.53, 0.59, 0.26], [5.32, 4.5, 2.58], [0.83, 2.62, 5.78], [10.17, 7.18, 1.86], [1.26, 6.23, 7.15], [1.19, 1.15, 7.99], [4.22, 2.94, 0.85], [5.56, 1.57, 10.51], [6.52, 6.41, 10.34], [3.89, 6.56, 7.13], [2.81, 5.02, 1.93], [7.67, 2.69, 1.61], [1.89, 10.41, 1.27], [6.37, 9.32, 2.82], [4.48, 9.92, 1.15], [9.97, 10.92, 8.74], [8.37, 1.1, 6.02], [8.37, 5.33, 8.9], [9.75, 6.18, 4.23], [10.45, 1.99, 7.55], [6.08, 8.17, 7.69], [9.35, 4.74, 2.07], [5.79, 1.05, 5.3], [9.02, 6.76, 11.05]], "Si": [[0.5, 11.13, 0.86], [2.18, 3.16, 5.06], [7.09, 9.38, 8.06], [1.4, 4.34, 2.32], [4.0, 7.52, 4.45], [0.46, 2.43, 7.33], [4.95, 2.33, 5.8], [11.55, 2.43, 0.39], [3.25, 10.6, 0.4], [0.09, 7.67, 9.72], [5.76, 4.9, 4.08], [9.39, 9.44, 8.55], [7.27, 0.5, 4.99], [4.56, 8.06, 7.14], [3.13, 8.65, 9.63], [0.25, 5.33, 8.02], [10.3, 5.84, 2.75], [8.83, 2.09, 7.22], [2.59, 6.07, 6.25], [7.4, 1.14, 1.93], [8.25, 6.41, 4.8], [9.26, 10.32, 1.67], [8.84, 5.1, 7.38], [7.55, 9.36, 3.92], [4.24, 4.45, 1.39], [4.84, 1.53, 0.38], [7.98, 5.73, 10.4], [9.83, 7.77, 0.41], [5.14, 8.74, 1.98], [5.21, 6.77, 11.21], [8.77, 3.68, 1.0]], "Zr": [[11.46, 0.49, 9.33], [6.12, 1.12, 8.69]]}}, "density": {"method": "The volume that VASP's r²SCAN+rVV10 gave after the learned potential's quench.", "known_error": "It was 4% from the measured density (root mean square) in 45 oxide glasses and dense films.", "g_per_cm3": 2.25}, "thermal_conductivity": {"method": "Calculated by the harmonic theory of Allen and Feldman, in r²SCAN+rVV10 without spin, by our plane-wave PAW DFT code. That relaxed the cell's atoms again at its volume, to 0.003 eV/Å, and found its force constants by perturbation theory, at 500 eV and Γ. They were interpolated to 4×4×4 wavevectors, with the long-ranged forces of the Born charges. A mode's diffusivity sums its couplings to the others by the heat flux, and we gave that sum's delta function a Gaussian's standard deviation of 1.5 meV, which is four spacings of the lower half of the modes. The modes have Bose–Einstein statistics, and the structure is frozen at every temperature. Anharmonicity, the long free paths of sound waves, any electrons' heat and a film's interfaces are left out.", "known_error": "It usually reads low, and it failed its check on films. For about 55 bulk oxide glasses at room temperature, it gave a median 0.8 of the measured value, and 0.65 to 1.1 for eight in ten. About a quarter of those were measured as diffusivities, which we multiplied by our own heat capacities. For 19 oxide and nitride films the median was 0.8 too, but that range was 0.5 to 1.6, and it predicted the changes between one laboratory's films no better than assuming none. In–Zn and In–Ga–Zn oxides read 0.45 to 0.75, and no oxide of Hf or Zr could be checked. Other temperatures are nearly unchecked, and the cold values can be much lower still, as Si₃N₄'s was at 100 K.", "at_300_k_w_per_m_k": 0.903, "along_x_y_and_z_at_300_k_w_per_m_k": [1.0, 0.884, 0.825], "by_temperature_w_per_m_k": {"100 K": 0.471, "150 K": 0.64, "200 K": 0.756, "250 K": 0.84, "300 K": 0.903, "400 K": 0.99, "500 K": 1.04, "600 K": 1.08}}, "dielectric_response": {"method": "Perturbation theory in r²SCAN+rVV10 by our DFT code, on a shifted 2×2×2 mesh, with the ions' part from the harmonic modes at Γ. One soft mode can dominate that part in a cell.", "known_error": "These weren't themselves checked against measurements. In 356 oxide cells both constants were a median 2% above those of a method in VASP, whose static constant erred by about 25% against measured oxides. That one was 1.6 to 1.8 times too high for five of nine films with much La or Zr, and only 0.4 to 0.6 of the four highest measured constants, those of Nb₂O₅, SrTa₂O₆, LaLuO₃ and a bismuth borate.", "electronic_dielectric_constant": 2.16, "static_dielectric_constant": 3.93, "mean_born_charges_e": {"O": -1.65, "Si": 3.26, "Zr": 3.88}}, "run_times": ["r²SCAN+rVV10 relaxation, perturbation theory with a field and Allen–Feldman sums in our DFT code (99 atoms): 618 s on 16 vCPUs (AMD EPYC)."]}